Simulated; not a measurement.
{"formula": "Ti2Ir5Ge", "space_group": "Pbam", "property": "orbital make-up of the electronic states", "method": {"name": "r²SCAN, with Löwdin's projections of the states", "program": "our DFT code", "known_error": "In our tests on 61 crystals, our DFT code and VASP agreed within 0.05 eV on a centre and 1 point on a share nine times in ten, but another choice of orbitals often changes a share by 10 to 60% of itself, and typically moves a centre by 0.1 eV, or by 0.3 for an early metal's d and 0.7 for a metal's p."}, "notes": ["Our DFT code projects the states on free atoms' orbitals, made orthogonal by Löwdin's method, and our own script averages over energy, so counts and shares are approximate.", "A shell's centre is the mean energy of the middle 80% of its filled states, over all its element's atoms, and its marks are the means around their 10% and 90% points. Its count includes its share of the bonds, so a formally empty shell has one too.", "Energies are from the Fermi level, and states are counted down to −12 eV, or −17 for Ti 3d, Ge 4s and Ge 4p. A shell may have gaps between its marks, so its centre is a mean and needn't be a level. Weight in a distant band can pull a mark far out, and the centre too.", "Densities of states are of both spins, and are converged to about 5%, except beside narrow peaks and in dips. Those at the Fermi level are averaged over about 0.1 eV, so beside a steep edge they take in its tail.", "The rest of the states lies in shells that aren't named, such as most elements' outer s, or in no orbital, as between the atoms. Most metals' empty p shells aren't projected on, so their neighbours' counts and shares take in part of that weight.", "These states are calculated without spin–orbit coupling, which would split Ir 5d."], "structure": {"cell": {"a": 5.427, "b": 10.73, "c": 3.932}, "sites": [["Ti", "4g", 0.1888, 0.1393, 0], ["Ir", "2b", 0, 0, 0.5], ["Ir", "4g", 0.1988, 0.3872, 0], ["Ir", "4h", 0.0527, 0.7496, 0.5], ["Ge", "2d", 0, 0.5, 0.5]], "relaxed_in": "r²SCAN", "starting_structure": "a calculated one from the Alexandria database"}, "values": {"filled_shells": {"Ti 3d": {"electrons_per_atom": 2.8, "centre_eV": -3.33, "lower_mark_eV": -6.2, "upper_mark_eV": -1.2}, "Ir 5d": {"electrons_per_atom": 8.0, "centre_eV": -3.67, "lower_mark_eV": -6.1, "upper_mark_eV": -1.3}, "Ge 4s": {"electrons_per_atom": 1.4, "centre_eV": -10.46, "lower_mark_eV": -11.7, "upper_mark_eV": -4.4}, "Ge 4p": {"electrons_per_atom": 3.0, "centre_eV": -5.2, "lower_mark_eV": -7.8, "upper_mark_eV": -1.8}}, "states_at_the_fermi_level_per_eV_per_atom": 0.36, "mean_states_per_eV_per_atom_in_ranges_from_the_fermi_level": {"−1.5 to 0 eV": 0.52, "−0.3 to 0 eV": 0.37, "0 to 0.3 eV": 0.33, "0 to 1.5 eV": 0.88}, "shares_at_the_fermi_level_percent": {"Ir 5d": 75, "Ti 3d": 15, "Ge 4p": 3, "the rest": 6}, "states_at_the_fermi_level_per_eV_per_atom_of_its_element": {"Ti 3d": 0.21, "Ir 5d": 0.44, "Ge 4s": 0.011, "Ge 4p": 0.092}}, "ground_state": {"method": "r²SCAN", "program": "our DFT code", "energy_above_hull_meV_per_atom": 0, "magnetic_order": "none"}, "notes_on_the_results": {"notes": ["Within 1.5 eV of the Fermi level the density of states, per eV and atom and averaged over about 0.1 eV, is highest (1.71) at +1.20 eV. Within 1.5 eV of the Fermi level it is lowest (0.20) at +0.45 eV."]}, "run_times": {"this_property": ["Our DFT code, r²SCAN single point with density of states (16 atoms, 252 k-points, 1,224-point k-mesh for the density of states): 53 s on 16 vCPUs (AMD EPYC)."]}}